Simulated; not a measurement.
{"material": "amorphous SiO₂/largely crystalline HfO₂ with an oxide layer of Ba, at 10.9×10¹⁴ cations/cm²", "family": "thinner and thicker dipole layers between amorphous silica and largely crystalline hafnia", "design": {"dopant": "Ba", "codopant": null, "share": 50, "cations": 12}, "added_cations_1e14_per_cm2": {"Ba": 10.88}, "method": "Learned potentials made this structure. NEP89 quenched the two films, and PET-MAD relaxed them, and then, with every mass set to 25 u, melted the middle of the stack at 5000 K, held it at 3200 K for 4.5 ps, cooled it to 1400 K in 9 ps and then to 100 K, and relaxed it. r²SCAN at 500 eV (PAW, Γ point, dipole correction) then relaxed it for up to 12 steps, towards 0.12 eV/Å. Atoms tagged 0 stayed where the potentials put them, and those tagged 2 moved as one body. The undoped stacks' and crystalline oxides' values were calculated beforehand in the DFT code, with the same PAW files. A threshold shift is the vacuum step of a blank, which is the same stack with a layer of HfO₂, less this stack's. The blank's layer has as many cations as this one. What HSE06 adds to the blank is taken from a blank with eight. No cell was tested for whether bonds still join the silica to the hafnia.", "check_against_measurements": "At this dose the method failed its check. With La, Al and Y, mean shifts from the blank were 0.37 V off, where predicting no shift gives 0.29, though the three came out in the measured order. From the stack with no layer, which wasn't the check's zero, they were 0.20 V off. The measured values were interpolated or scaled from other doses, and the other elements and quantities are unchecked at this one. No measured shift was compared for Ba.", "limits": "There is no silicon channel, gate metal or fixed charge, and the layer was put at the interface by hand. The potentials have no explicit long-range electrostatics. PET-MAD's energies favour large dipoles more than r²SCAN's do, so it probably exaggerates differences between layers. The slab's free faces can set its gap. The melt's height is fixed by an assumed volume for each oxide, which the added thickness mostly repeats.", "note": "This is one small glass. Its step scatters from glass to glass by 0.6 to 1.2 V, depending on the layer, so only the mean of many is a prediction. A state's shares are as the DFT code divides it among the atoms, and another division would give other shares.", "zero_of_the_shifts": "The blank only adds HfO₂ to HfO₂, which should shift nothing, yet its vacuum step lies 0.41 ± 0.05 V from that of the stack with no layer, for an unknown cause. So the zero of these shifts is unsure by about that much, and those from the blank were mostly more negative than the measured ones.", "threshold_shift_of_all_cells_V": {"mean": -1.905, "standard_error": 0.092, "cells": 128, "mean_from_the_stack_with_no_layer": -1.495}, "r2SCAN": {"vacuum_step_hafnia_less_silica_eV": 0.679, "slab_gap_eV": 3.416, "highest_filled_state_shares": {"Si": 0.0, "O": 0.95, "Hf": 0.05, "Ba": 0.0}, "lowest_empty_state_shares": {"Si": 0.29, "O": 0.66, "Hf": 0.0, "Ba": 0.05}, "threshold_shift_V": -2.303, "largest_force_left_eV_per_angstrom": 0.111, "dopants": {"Ba": {"effective_coordination_number": 5.74, "oxygen_bond_angstrom": 2.71, "share_of_its_oxygens_on_Si": 0.65, "share_of_its_oxygens_on_Hf": 0.45}}, "Si_O_Si_bridges": 38, "oxygens_on_one_Si": 20, "O_O_bonds": 0}, "structure_from_the_learned_potentials": {"cell_angstrom": [10.5, 10.5, 31.0], "elements": "Si Si O O O O Si Si O Si Si Si O O Si O O O O O Si Si Si O Si Si O O Si Si O Si O O O O O Si Si O O O O O O O O O O O Si O Si O O O Si O O O Si O O O O O O O O Si Si O O O O O Hf Hf Hf O O O Hf O O O O O Hf O Hf O Hf O O O O Hf O O Hf O Hf Hf Hf O O Hf Hf O Hf O O O O O Hf O O O O O Hf Hf Hf O Hf O Hf O O O O O O Hf O O O O O Hf O Hf Ba O O O O Ba O Ba O O Ba O Ba O Ba O O Ba Ba Ba Ba Ba Ba O", "tags": "111011101000100000101010100111110001000011100110010010100101111001100101112111111212122221212121122212221112112222121112212121122211112222221121111111111111111111111111", "positions_angstrom": [[4.165, 9.519, 12.266], [8.198, 1.045, 9.007], [1.94, 5.68, 9.405], [2.651, 1.291, 7.037], [1.662, 0.46, 9.967], [10.453, 8.903, 15.066], [2.526, 9.592, 9.603], [8.625, 1.405, 5.928], [10.405, 5.317, 15.264], [2.862, 2.906, 6.968], [1.826, 6.92, 8.321], [10.411, 3.842, 5.878], [7.238, 0.812, 14.03], [6.499, 3.457, 7.201], [7.624, 4.631, 7.245], [4.256, 3.054, 6.046], [7.015, 5.874, 6.421], [8.949, 10.359, 5.505], [3.272, 9.046, 10.891], [7.37, 8.236, 5.38], [9.628, 9.154, 16.419], [3.783, 0.12, 7.075], [2.208, 4.058, 9.677], [3.461, 9.398, 6.044], [7.031, 10.478, 15.381], [7.291, 8.768, 8.586], [8.755, 1.414, 7.571], [8.916, 7.791, 16.952], [10.155, 3.746, 12.06], [7.616, 3.959, 10.136], [8.589, 10.458, 16.115], [7.054, 8.344, 11.64], [2.096, 7.242, 5.174], [6.136, 8.044, 7.696], [7.091, 1.838, 5.442], [8.828, 3.364, 16.002], [9.135, 4.276, 6.791], [0.604, 6.722, 5.662], [6.324, 7.329, 6.232], [3.176, 3.6, 8.426], [8.356, 8.903, 12.378], [0.918, 3.01, 9.458], [6.292, 4.106, 11.001], [7.843, 4.937, 8.809], [9.776, 2.42, 5.296], [7.38, 8.093, 10.019], [1.585, 8.386, 9.022], [1.421, 3.504, 6.461], [3.222, 7.095, 7.497], [9.034, 4.035, 10.927], [3.409, 7.758, 6.019], [8.639, 8.682, 7.627], [10.015, 3.777, 14.973], [4.869, 7.239, 5.51], [3.841, 5.17, 14.008], [10.0, 7.893, 5.397], [8.78, 8.806, 5.978], [9.585, 0.834, 9.861], [7.026, 10.352, 8.834], [6.656, 6.921, 12.264], [4.45, 5.129, 15.532], [7.452, 2.325, 9.655], [6.035, 5.525, 15.579], [5.224, 0.85, 6.85], [3.758, 9.966, 8.536], [0.869, 4.702, 12.298], [3.114, 3.729, 10.944], [0.204, 5.249, 5.041], [0.657, 6.54, 7.279], [0.5, 1.605, 10.19], [5.748, 2.313, 6.329], [0.276, 2.142, 11.741], [8.756, 7.492, 21.125], [1.004, 9.518, 22.327], [7.822, 2.464, 25.953], [1.239, 1.117, 20.088], [4.463, 8.05, 21.71], [4.907, 4.118, 21.853], [7.18, 6.274, 20.726], [0.696, 5.908, 22.283], [9.677, 9.833, 20.486], [2.572, 5.968, 25.947], [6.918, 0.837, 18.399], [10.264, 2.466, 25.896], [7.749, 6.659, 18.868], [7.824, 5.962, 25.948], [2.566, 9.467, 25.951], [10.218, 7.719, 23.94], [8.969, 7.715, 25.526], [0.365, 7.427, 19.514], [6.382, 9.463, 24.426], [6.318, 2.574, 22.327], [8.97, 0.712, 25.528], [8.578, 4.711, 20.93], [7.495, 4.21, 24.137], [3.915, 0.606, 12.454], [6.156, 4.323, 20.274], [3.716, 0.715, 25.526], [4.968, 0.714, 23.942], [7.497, 0.711, 24.14], [5.324, 0.638, 21.724], [4.968, 7.713, 23.939], [3.716, 7.716, 25.523], [3.718, 4.216, 25.528], [2.333, 2.802, 20.461], [7.358, 9.456, 18.583], [9.2, 2.284, 21.665], [1.132, 5.968, 24.42], [0.373, 7.734, 21.546], [5.362, 7.266, 20.152], [6.382, 5.962, 24.425], [7.496, 7.715, 24.138], [4.968, 4.214, 23.943], [10.219, 0.715, 23.94], [3.207, 4.615, 21.063], [10.265, 5.967, 25.893], [9.01, 8.414, 19.136], [2.677, 0.701, 16.994], [1.139, 2.559, 22.264], [2.246, 7.719, 24.132], [2.247, 0.718, 24.135], [3.964, 2.206, 21.484], [6.381, 2.461, 24.426], [7.584, 2.842, 20.646], [1.13, 9.468, 24.421], [2.794, 3.132, 18.501], [0.003, 0.677, 21.647], [10.26, 9.468, 25.896], [1.133, 2.467, 24.423], [2.571, 2.467, 25.952], [5.914, 5.952, 22.347], [4.348, 3.473, 15.871], [4.057, 9.861, 20.893], [2.569, 7.623, 21.146], [5.007, 9.463, 25.894], [8.969, 4.212, 25.524], [5.013, 2.463, 25.9], [5.015, 5.967, 25.899], [7.817, 9.464, 25.959], [2.247, 4.217, 24.137], [8.169, 2.398, 18.745], [10.31, 4.145, 21.781], [10.219, 4.213, 23.938], [3.958, 2.054, 17.312], [0.221, 1.712, 17.484], [6.054, 9.366, 22.37], [3.695, 8.393, 13.288], [6.878, 0.916, 20.488], [10.358, 9.646, 17.795], [9.61, 0.259, 13.359], [6.588, 8.957, 15.304], [2.6, 5.906, 19.073], [3.592, 6.084, 16.543], [0.696, 2.675, 15.048], [2.657, 2.841, 13.464], [9.278, 3.554, 13.45], [4.432, 6.109, 11.632], [6.156, 0.933, 16.435], [5.907, 7.583, 17.322], [5.061, 1.388, 18.774], [5.724, 9.347, 11.678], [2.263, 9.571, 19.077], [4.91, 1.831, 10.408], [1.881, 7.036, 14.528], [8.135, 7.001, 14.322], [9.352, 5.064, 17.91], [6.744, 3.213, 14.387], [0.688, 4.051, 19.987]]}, "structure_after_r2SCAN": {"cell_angstrom": [10.5, 10.5, 31.0], "elements": "Si Si O O O O Si Si O Si Si Si O O Si O O O O O Si Si Si O Si Si O O Si Si O Si O O O O O Si Si O O O O O O O O O O O Si O Si O O O Si O O O Si O O O O O O O O Si Si O O O O O Hf Hf Hf O O O Hf O O O O O Hf O Hf O Hf O O O O Hf O O Hf O Hf Hf Hf O O Hf Hf O Hf O O O O O Hf O O O O O Hf Hf Hf O Hf O Hf O O O O O O Hf O O O O O Hf O Hf Ba O O O O Ba O Ba O O Ba O Ba O Ba O O Ba Ba Ba Ba Ba Ba O", "tags": "111011101000100000101010100111110001000011100110010010100101111001100101112111111212122221212121122212221112112222121112212121122211112222221121111111111111111111111111", "positions_angstrom": [[4.227, 9.405, 12.302], [8.198, 1.036, 9.009], [1.926, 5.659, 9.388], [2.651, 1.291, 7.037], [1.66, 0.458, 9.997], [10.498, 8.357, 15.109], [2.537, 9.593, 9.624], [8.625, 1.405, 5.928], [10.354, 5.022, 15.393], [2.862, 2.906, 6.968], [1.826, 6.92, 8.321], [10.411, 3.842, 5.878], [7.438, 0.523, 13.929], [6.499, 3.457, 7.201], [7.624, 4.631, 7.245], [4.256, 3.054, 6.046], [7.015, 5.874, 6.421], [8.949, 10.359, 5.505], [3.303, 9.067, 10.896], [7.37, 8.236, 5.38], [9.618, 8.692, 16.409], [3.783, 0.12, 7.075], [2.179, 4.028, 9.672], [3.461, 9.398, 6.044], [7.16, 10.151, 15.255], [7.291, 8.768, 8.586], [8.755, 1.414, 7.571], [8.744, 7.432, 16.946], [10.036, 3.689, 12.14], [7.585, 3.947, 10.126], [8.723, 10.026, 15.919], [7.111, 8.215, 11.637], [2.096, 7.242, 5.174], [6.136, 8.044, 7.696], [7.091, 1.838, 5.442], [8.706, 3.12, 16.057], [9.135, 4.276, 6.791], [0.604, 6.722, 5.662], [6.324, 7.329, 6.232], [3.176, 3.6, 8.426], [8.43, 8.691, 12.394], [0.888, 2.981, 9.441], [6.204, 4.071, 10.896], [7.843, 4.937, 8.809], [9.776, 2.42, 5.296], [7.445, 8.08, 9.997], [1.601, 8.384, 9.027], [1.421, 3.504, 6.461], [3.222, 7.095, 7.497], [8.981, 4.013, 10.947], [3.409, 7.758, 6.019], [8.639, 8.682, 7.627], [9.88, 3.531, 15.012], [4.869, 7.239, 5.51], [3.795, 4.866, 13.981], [10.0, 7.893, 5.397], [8.78, 8.806, 5.978], [9.586, 0.793, 9.835], [7.026, 10.352, 8.834], [6.696, 6.755, 12.155], [4.314, 4.842, 15.54], [7.454, 2.316, 9.638], [5.901, 5.197, 15.632], [5.224, 0.85, 6.85], [3.758, 9.966, 8.536], [0.743, 4.654, 12.412], [3.032, 3.656, 10.956], [0.204, 5.249, 5.041], [0.657, 6.54, 7.279], [0.472, 1.593, 10.21], [5.748, 2.313, 6.329], [0.196, 2.111, 11.754], [8.411, 7.279, 21.104], [0.505, 9.248, 22.345], [7.374, 2.207, 26.004], [0.892, 0.846, 20.122], [4.097, 7.768, 21.798], [4.494, 3.885, 21.897], [6.8, 6.087, 20.727], [0.278, 5.602, 22.344], [9.175, 9.751, 20.368], [2.124, 5.711, 25.998], [6.419, 0.529, 18.354], [9.816, 2.21, 25.947], [7.376, 6.453, 18.874], [7.376, 5.705, 25.999], [2.118, 9.21, 26.002], [9.77, 7.462, 23.99], [8.521, 7.458, 25.577], [0.042, 7.147, 19.553], [5.934, 9.206, 24.477], [5.898, 2.325, 22.367], [8.522, 0.456, 25.579], [8.106, 4.468, 20.961], [7.047, 3.953, 24.188], [4.012, 0.5, 12.544], [5.691, 4.089, 20.284], [3.268, 0.458, 25.577], [4.52, 0.457, 23.992], [7.049, 0.454, 24.191], [4.836, 0.39, 21.848], [4.521, 7.456, 23.99], [3.268, 7.459, 25.574], [3.27, 3.959, 25.579], [1.866, 2.596, 20.558], [7.135, 9.251, 18.434], [8.739, 2.011, 21.607], [0.684, 5.711, 24.471], [0.099, 7.409, 21.575], [4.965, 7.086, 20.161], [5.934, 5.705, 24.476], [7.048, 7.458, 24.189], [4.52, 3.957, 23.994], [9.772, 0.458, 23.991], [2.79, 4.39, 21.128], [9.817, 5.71, 25.944], [8.732, 8.179, 19.147], [2.021, 0.658, 16.809], [0.673, 2.309, 22.306], [1.798, 7.462, 24.183], [1.799, 0.461, 24.186], [3.538, 1.975, 21.488], [5.933, 2.204, 24.477], [7.098, 2.587, 20.622], [0.682, 9.211, 24.472], [2.421, 2.936, 18.615], [-0.419, 0.417, 21.633], [9.812, 9.211, 25.947], [0.685, 2.21, 24.474], [2.123, 2.21, 26.003], [5.488, 5.746, 22.357], [4.106, 3.196, 15.91], [3.543, 9.611, 21.109], [2.202, 7.32, 21.215], [4.559, 9.206, 25.945], [8.521, 3.955, 25.575], [4.565, 2.206, 25.951], [4.567, 5.71, 25.95], [7.37, 9.207, 26.01], [1.799, 3.96, 24.188], [7.616, 2.138, 18.717], [9.811, 3.876, 21.838], [9.771, 3.956, 23.989], [3.358, 1.868, 17.289], [-0.352, 1.354, 17.566], [5.66, 9.117, 22.403], [3.714, 8.238, 13.253], [6.153, 0.761, 20.379], [10.246, 9.239, 17.806], [9.836, -0.062, 13.445], [6.595, 8.668, 15.158], [2.386, 5.689, 19.091], [3.418, 5.831, 16.476], [0.47, 2.349, 14.917], [2.543, 2.621, 13.496], [9.096, 3.52, 13.486], [4.425, 5.993, 11.712], [6.346, 0.655, 16.287], [5.685, 7.396, 17.185], [4.419, 0.591, 18.325], [5.772, 9.212, 11.69], [2.109, 9.406, 19.039], [4.913, 1.778, 10.484], [1.738, 6.605, 14.352], [8.084, 6.639, 14.285], [9.103, 4.873, 17.992], [6.611, 2.777, 14.643], [0.234, 3.823, 20.062]]}, "run_times": ["melt and quench of 2 cells with the learned potential PET-MAD, 64 runs (168 atoms): 2,013 to 5,289 s each on 4 vCPUs (AMD EPYC, Intel Xeon).", "r²SCAN relaxation, 127 runs (168 atoms): 137 to 1,746 s each on 16 vCPUs (AMD EPYC, Intel Xeon).", "HSE06 single point, 4 runs (168 atoms): 495 to 1,125 s each on 16 vCPUs (AMD EPYC, Intel Xeon).", "r²SCAN relaxation (168 atoms): 643 s on 16 vCPUs (AMD EPYC)."]}